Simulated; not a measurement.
{"formula": "AgHg2I5", "space_group": "P1", "property": "relaxed structure and formation energy", "method": {"name": "r²SCAN+rVV10", "program": "dft"}, "notes": ["The values with spin–orbit coupling rest on a further run, with no atom moved. All the others leave it out.", "The hull is built from a list of measured and predicted phases of these elements, in the same method. Most of those were relaxed by a learned potential and then loosely by DFT, which in a few left the potential's cell as it was.", "In our tests the cohesive energies of 22 transition metals missed by 0.4 eV per atom on average, and a compound carries its elements' errors in proportion.", "A label such as Hg1 counts that element's sites, in the structure's order.", "The formation energy is relative to fcc Ag, solid Hg and solid I₂.", "Our list of phases has no other structure of this formula, so none was compared.", "r²SCAN+rVV10 puts Cu's and Ag's filled d levels too high, so such a compound's gap is typically 1 to 2 eV too narrow, and can close.", "With spin–orbit coupling a gap in r²SCAN+rVV10 is usually too narrow, so it needn't be nearer the real one than the gap without."], "caution": "Some of these results are doubtful; see the notes after them.", "structure": {"cell": {"a": 7.032, "b": 6.985, "c": 7.895, "alpha": 69.1, "beta": 68.37, "gamma": 61.38}, "sites": [["Ag", "1a", 0, 0, 0], ["Hg", "1a", 0.0852, 0.4625, 0.599], ["Hg", "1a", 0.4507, 0.9143, 0.3343], ["I", "1a", 0.1033, 0.8665, 0.6345], ["I", "1a", 0.3589, 0.0794, 0.9837], ["I", "1a", 0.5167, 0.262, 0.4166], ["I", "1a", 0.7115, 0.4406, 0.8511], ["I", "1a", 0.9091, 0.6357, 0.2376]], "relaxed_in": "r²SCAN+rVV10", "before_relaxation": {"source": "a calculated one from the Alexandria database", "space_group": "P1", "cell": {"a": 7.475, "b": 7.525, "c": 7.976, "alpha": 70.46, "beta": 68.92, "gamma": 66.49}, "sites": [["Ag", "1a", 0, 0, 0], ["Hg", "1a", 0.0265, 0.5084, 0.5667], ["Hg", "1a", 0.3793, 0.9602, 0.3342], ["I", "1a", 0.1336, 0.7994, 0.6625], ["I", "1a", 0.3807, 0.0042, 0.9762], ["I", "1a", 0.4277, 0.2856, 0.4116], ["I", "1a", 0.7458, 0.373, 0.8645], ["I", "1a", 0.8335, 0.7115, 0.2619]]}}, "values": {"formation_energy_eV_per_atom": -0.28, "energy_above_hull_meV_per_atom": 36, "cohesive_energy_eV_per_atom": 1.77, "band_gap_eV": 1.86, "gap_is_direct": true, "least_direct_gap_eV": 1.86, "density_g_per_cm3": 6.15, "volume_Å3_per_atom": 38.58, "magnetic_order": "none", "formation_energy_with_spin_orbit_eV_per_atom": -0.275, "band_gap_with_spin_orbit_eV": 1.59, "least_direct_gap_with_spin_orbit_eV": 1.59, "dimensions_of_bonding": 3, "is_polar": true, "nearest_neighbours_Å": {"Hg–I": 2.68, "Ag–I": 2.77}, "neighbours": {"Ag": "4 I at 2.77 to 3.07 Å [AgI₄, with angles of 89 to 131°]", "Hg1": "4 I at 2.68 to 3.14 Å [HgI₄, with angles of 93 to 151°; 1 more I at 3.70 Å]", "Hg2": "4 I at 2.77 to 2.99 Å [HgI₄, with angles of 96 to 133°]", "I1 and I5": "2 Hg at 2.77 to 3.14 Å and 1 Ag at 2.77 to 3.07 Å", "I2 and I4": "1 Hg at 2.68 to 2.78 Å and 1 Ag at 2.78 to 2.86 Å (Hg–I–Ag 85 to 109°)", "I3": "2 Hg at 2.72 and 2.99 Å (96° apart)"}, "shortest_distances_of_other_pairs_Å": {"Ag–Hg": 3.74}, "lowest_mixture_of_other_formulas": [{"formula": "HgI2", "space_group": "Cmc2_1", "share_of_atoms": 0.75, "formation_energy_eV_per_atom": -0.332, "structure_is_from": "the Materials Project"}, {"formula": "AgI", "space_group": "P6_3mc", "share_of_atoms": 0.25, "formation_energy_eV_per_atom": -0.269, "structure_is_from": "the Materials Project"}], "energy_above_that_mixture_meV_per_atom": 36}, "notes_on_the_results": {"notes": ["DFT reaches this structure both by itself and after a learned potential has taken the relaxation's first steps. No distortion of lower symmetry was looked for, except any that an order of spins or orbitals brings, so the crystal may be unstable against one.", "The crystal's relaxation moved far from the starting structure.", "Through its 4 I, Ag shares corners with 6 Hg. Through its 4 I, each Hg shares corners with 3 Ag and 3 Hg (Hg–I–Hg 96 to 107°).", "No moments survive from a start with parallel spins.", "The band gap is direct, at Γ."], "on_the_method": {"known_error": "On compounds with a large volume per atom in our tests, it missed measured formation enthalpies by 0.06 eV per atom and volumes by 1.7% on average. Its competing phases and elements may have used any of our builds. Put on one zero, their energies agreed within 0.13 meV per atom in nine of ten, but about one magnetic run in fifty ended in another state."}}, "run_times": {"relaxation_and_ground_state": ["The learned potential PET-MAD, first guess at the structure, which DFT may not use (8 atoms): 9 s on 4 vCPUs (AMD EPYC).", "r²SCAN+rVV10 single point (8 atoms, 36 k-points, spin-polarised): 12 s on 16 vCPUs (Intel Xeon).", "r²SCAN+rVV10 single point, 2 runs (8 atoms, 3×3×3 k-mesh): 19 s and 40 s (spin-polarised) on 4 vCPUs (Intel Xeon).", "r²SCAN+rVV10 relaxation, 5 runs (8 atoms): from 9 s (3×3×3 k-mesh, 2 steps) to 37 s (36 k-points, 12 steps) on 16 vCPUs (Intel Xeon), summing to 1.9 min.", "r²SCAN+rVV10 single point with band energies (8 atoms, 48 k-points, bands at 124 k-points): 33 s on 16 vCPUs (Intel Xeon).", "r²SCAN+rVV10 single point with band energies (8 atoms, 48 k-points, bands at 7 k-points): 29 s on 4 vCPUs (Intel Xeon).", "r²SCAN+rVV10+SOC single point with band energies, 2 runs (8 atoms, 3×3×3 k-mesh): 20 s (bands at 11 k-points) and 26 s (with a search for the band edges over many further k-points) on 16 vCPUs (Intel Xeon).", "Together these used 61 vCPU-minutes."]}}